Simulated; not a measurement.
{"formula": "TiMn6Al5", "space_group": "Immm", "property": "orbital make-up of the electronic states", "method": {"name": "r²SCAN, with Löwdin's projections of the states", "program": "our DFT code", "known_error": "In our tests on 61 crystals, our DFT code and VASP agreed within 0.05 eV on a centre and 1 point on a share nine times in ten, but another choice of orbitals often changes a share by 10 to 60% of itself, and typically moves a centre by 0.1 eV, or by 0.3 for an early metal's d and 0.7 for a metal's p."}, "notes": ["Our DFT code projects the states on free atoms' orbitals, made orthogonal by Löwdin's method, and our own script averages over energy, so counts and shares are approximate.", "A shell's centre is the mean energy of the middle 80% of its filled states, over all its element's atoms, and its marks are the means around their 10% and 90% points. Its count includes its share of the bonds, so a formally empty shell has one too.", "Energies are from the Fermi level, and states are counted down to −12 eV, or −17 for Ti 3d and Al 3p. A shell may have gaps between its marks, so its centre is a mean and needn't be a level. Weight in a distant band can pull a mark far out, and the centre too.", "Densities of states are of both spins, and are converged to about 5%, except beside narrow peaks and in dips. Those at the Fermi level are averaged over about 0.1 eV, so beside a steep edge they take in its tail.", "The rest of the states lies in shells that aren't named, such as most elements' outer s, or in no orbital, as between the atoms. Most metals' empty p shells aren't projected on, so their neighbours' counts and shares take in part of that weight.", "The remaining notes are on the crystal's structure and ground state.", "r²SCAN can give a metal moments that are too large, or that the real one lacks, and can choose the wrong order.", "r²SCAN's large moments on Mn made several metals' volumes over 5% too large in our tests."], "values": {"filled_shells": {"Ti 3d": {"electrons_per_atom": 3.0, "centre_eV": -1.82, "lower_mark_eV": -4.3, "upper_mark_eV": -0.7}, "Mn 3d": {"electrons_per_atom": 5.8, "centre_eV": -2.87, "lower_mark_eV": -4.5, "upper_mark_eV": -1.0}, "Al 3p": {"electrons_per_atom": 2.6, "centre_eV": -3.74, "lower_mark_eV": -7.3, "upper_mark_eV": -1.1}}, "states_at_the_fermi_level_per_eV_per_atom": 0.47, "mean_states_per_eV_per_atom_in_ranges_from_the_fermi_level": {"−1.5 to 0 eV": 0.58, "−0.3 to 0 eV": 0.38, "0 to 0.3 eV": 0.62, "0 to 1.5 eV": 0.84}, "shares_at_the_fermi_level_percent": {"Mn 3d": 60, "Al 3p": 16, "Ti 3d": 8, "the rest": 16}, "states_at_the_fermi_level_per_eV_per_atom_of_its_element": {"Ti 3d": 0.47, "Mn 3d": 0.57, "Al 3p": 0.18}}, "structure": {"cell": {"a": 4.315, "b": 6.124, "c": 12.936}, "sites": [["Ti", "2a", 0, 0, 0], ["Mn", "4h", 0, 0.2464, 0.5], ["Mn", "8l", 0, 0.2511, 0.1676], ["Al", "2d", 0.5, 0, 0.5], ["Al", "4i", 0, 0, 0.3328], ["Al", "4j", 0.5, 0, 0.1623]], "relaxed_in": "r²SCAN", "starting_structure": "a calculated one from the Alexandria database"}, "ground_state": {"method": "r²SCAN", "program": "our DFT code", "energy_above_hull_meV_per_atom": 17, "magnetic_order": "ferrimagnetic"}, "notes_on_the_results": {"notes": ["Within 1.5 eV of the Fermi level the density of states, per eV and atom and averaged over about 0.1 eV, is highest (1.25) at +1.10 eV. Within 1.5 eV of the Fermi level it is lowest (0.37) at −0.15 eV."]}, "run_times": {"this_property": ["Our DFT code, r²SCAN single point with density of states (12 atoms, 9×9×9 k-mesh, 16×16×16 k-mesh for the density of states, spin-polarised): 89 s on 16 vCPUs (AMD EPYC)."]}}